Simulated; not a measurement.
{"formula": "Ba8V7O22", "space_group": "C2/m", "property": "lattice thermal conductivity", "of": {"temperature_K": 600}, "method": {"name": "the phonons' Boltzmann equation with three-phonon, four-phonon and isotope scattering but none by spins, and wave-like tunnelling between branches, on forces from r²SCAN+U", "program": "The DFT code, phono3py 4.13 and FourPhonon 1.3, with our own scripts for the force constants", "known_error": "In our test of r²SCAN near 300 K on 7 crystals with such strongly damped phonons, it was typically a factor of 1.4 from the measured value, and mostly too low. None of those was a metal or a magnet, or held hydrogen."}, "notes": ["The conductivity is a mean over directions, for the perfect lattice as it is at 0 K, whether or not that survives to this temperature.", "The force constants were fitted to the forces in 36 randomly displaced supercells, with Born charges found by perturbation theory with PBEsol+U, on the crystal as relaxed in that, with a U of 2.4 eV on V.", "The forces are those of the ferromagnetic state that was calculated, at 0 K. Heat that the spins carry is left out, and so is their scattering of phonons. That scattering would lower the lattice's part, above all where the spins are disordered. In our test at 300 K, MnF₂, MnO and MnTe, and NiO and Fe₂O₃ with a U, came out at 0.7 to 1.4 times their measured conductivities, but Cr₂O₃ at 3.4 times.", "The strongest bonds set the cubic forces' share, which says little of a loosely held atom.", "The carriers' medians are weighted by the heat that each mode carries, and that of the free path needn't be the product of the other two. These medians follow whichever modes still carry the heat, so more scattering can raise them.", "Branches are counted from the lowest at each wavevector.", "The phonons' mesh has 126 wavevectors, and a listed mode's share of the heat is that of all its equivalent wavevectors together. The modes nearest Γ also stand for the longer waves that the mesh misses, so their shares, and those of the lowest frequencies, depend on the mesh. The four-phonon rates are sampled at random, so the lifetime and share of a mode that is scattered mostly that way can be far off.", "Tunnelling between branches is in the conductivity, and is left out of the shares of the heat and of the medians.", "The grains' walls are taken to scatter every phonon. The values by axis within one grain have the bulk crystal's tunnelling.", "An element's sites are numbered in the order in which the structure lists them.", "The heat capacity and the diffusivity too are the vibrations' alone.", "Wavevectors q are in the reciprocal axes of the conventional cell.", "The remaining notes are on the crystal's structure and ground state.", "In our tests on oxides, the gap in r²SCAN with a U missed measured ones by 0.5 eV on average, and was about as often too wide as too narrow.", "r²SCAN+U can choose the wrong magnetic order, or give one to a crystal that really has none.", "With a U, an order of the d orbitals can distort a crystal far more than it really does."], "caution": "Some of these results are doubtful; see the notes after them.", "values": {"conductivity_W_per_m_K": 1.0, "conductivity_by_axis_W_per_m_K": {"a": 1.0, "b": 1.1, "c": 0.92}, "isotopically_pure_conductivity_W_per_m_K": 1.0, "conductivity_in_100_nm_grains_W_per_m_K": 0.98, "conductivity_by_axis_within_one_100_nm_grain_W_per_m_K": {"a": 0.99, "b": 1.1, "c": 0.87}, "frequency_below_which_heat_is_carried_in_100_nm_grains_cm-1": {"50%": 57, "90%": 370}, "percent_of_heat_by_the_lowest_three_branches_in_100_nm_grains": 42, "lattice_thermal_diffusivity_mm2_per_s": 0.4, "isochoric_heat_capacity_MJ_per_m3_K": 2.59, "heat_carriers": {"median_free_path_nm": 4.3, "median_speed_km_per_s": 2.2, "median_lifetime_ps": 1.9, "percent_of_heat_capacity_that_carries_half_the_heat": 0.66}, "frequency_below_which_heat_is_carried_cm-1": {"50%": 51, "90%": 356}, "percent_of_heat_by_frequency_cm-1": {"0 to 100": 70, "100 to 200": 12, "200 to 300": 6, "300 to 400": 5, "400 to 500": 2, "500 to 600": 2, "over 600": 4}, "percent_of_heat_by_branch": {"1": 18, "2": 21, "3": 7, "4": 3, "5": 3, "6": 3, "7 to 111": 45}, "modes_that_carry_the_most_heat": [{"branch": 2, "at": "q = (0, 1/7, 0)", "equivalent_wavevectors": 2, "frequency_cm-1": 22, "speed_km_per_s": 2.7, "lifetime_ps": 12, "percent_of_heat": 4.0}, {"branch": 2, "at": "q = (0, 0, 1/3)", "equivalent_wavevectors": 2, "frequency_cm-1": 15, "speed_km_per_s": 2.6, "lifetime_ps": 19, "percent_of_heat": 3.8}, {"branch": 1, "at": "q = (0, 1/7, 1/3)", "equivalent_wavevectors": 4, "frequency_cm-1": 25, "speed_km_per_s": 2.6, "lifetime_ps": 7.0, "percent_of_heat": 3.6}, {"branch": 1, "at": "q = (0, 1/7, 0)", "equivalent_wavevectors": 2, "frequency_cm-1": 19, "speed_km_per_s": 2.5, "lifetime_ps": 12, "percent_of_heat": 3.3}, {"branch": 1, "at": "q = (0, 0, 1/3)", "equivalent_wavevectors": 2, "frequency_cm-1": 15, "speed_km_per_s": 2.6, "lifetime_ps": 16, "percent_of_heat": 3.2}, {"branch": 2, "at": "q = (1/3, 0, 0)", "equivalent_wavevectors": 2, "frequency_cm-1": 29, "speed_km_per_s": 2.6, "lifetime_ps": 6.7, "percent_of_heat": 2.9}, {"branch": 7, "at": "q = (1/3, 0, 0)", "equivalent_wavevectors": 2, "frequency_cm-1": 57, "speed_km_per_s": 3.6, "lifetime_ps": 3.2, "percent_of_heat": 2.6}, {"branch": 2, "at": "q = (0, 1/7, 1/3)", "equivalent_wavevectors": 4, "frequency_cm-1": 29, "speed_km_per_s": 2.4, "lifetime_ps": 5.5, "percent_of_heat": 2.5}], "heat_capacity_weighted_anharmonic_linewidth_percent_of_frequency": 7.7, "that_linewidth_without_four_phonon_scattering_percent": 5.1, "cubic_forces_at_classical_thermal_displacements_percent_of_harmonic": 24, "four_phonon_percent_of_heat_carrying_phonons_scattering": 24, "tunnelling_percent_of_conductivity": 54}, "structure": {"cell": {"a": 10.033, "b": 5.775, "c": 19.443, "beta": 100.34}, "sites": [["Ba", "4i", 0.1198, 0, 0.3157], ["Ba", "4i", 0.1808, 0, 0.5435], ["Ba", "4i", 0.3171, 0, 0.9526], ["Ba", "4i", 0.391, 0, 0.1674], ["V", "2a", 0, 0, 0], ["V", "4i", 0.046, 0, 0.1339], ["V", "4i", 0.2549, 0, 0.7679], ["V", "4i", 0.4626, 0, 0.3963], ["O", "4i", 0.0992, 0, 0.7998], ["O", "4i", 0.1713, 0, 0.0615], ["O", "4i", 0.2558, 0, 0.68], ["O", "4i", 0.3174, 0, 0.4317], ["O", "4i", 0.4113, 0, 0.3083], ["O", "8j", 0.0532, 0.2258, 0.934], ["O", "8j", 0.0545, 0.2561, 0.4241], ["O", "8j", 0.1495, 0.2509, 0.1921]], "relaxed_in": "r²SCAN+U (U = 1 eV on V)", "starting_structure": "a measured one from the Crystallography Open Database"}, "ground_state": {"method": "r²SCAN+U", "program": "dft", "energy_above_hull_meV_per_atom": 0, "magnetic_order": "ferromagnetic", "kind_of_order_is_decided_in_this_method": false}, "notes_on_the_results": {"notes": ["The conductivity would be 23% higher without four-phonon scattering, and 1% lower in the relaxation-time approximation.", "Our own correction for the longest sound waves, which phono3py's mesh samples poorly, gives 7% of the conductivity.", "Tunnelling isn't calculated again for the mean values without four-phonon scattering, with one isotope of each element and in grains, but is held at 0.56 W/(m K).", "By the fitted force constants, the lowest optical mode at Γ is 37 cm⁻¹, moving the atoms mostly along b, with 75% of its kinetic energy on Ba (70% on Ba1) and 21% on O; and the lowest mode of the waves that double the cell, at q = (0, 0, 1/2), is 22 cm⁻¹, moving the atoms mostly along a, with 61% of its kinetic energy on Ba (30% on Ba3 and 22% on Ba4), 21% on V and 19% on O. Under 40 cm⁻¹ the fit can be off by tens of cm⁻¹, and can hide a weak instability.", "At 600 K its phonons are strongly damped. Heat then also shifts their frequencies, which is left out, and can change the value by a third or more.", "A separate calculation of its harmonic spectrum, by frozen waves, found no imaginary mode at its own wavevectors.", "The remaining notes are on the crystal's structure and ground state.", "The crystal's relaxation began in space group R-3m with 37 atoms in the primitive cell, and didn't keep that symmetry.", "The lowest calculated mixture of competing phases rests on the fitted energy of V, with which that metal's compounds are usually off by 0.1 eV for each of its atoms, and seldom by over 0.3. Alloys and other metal-rich compounds of V are left out in r²SCAN+U, and one of them might lower the mixture.", "The magnetic order is undecided, since the lowest states are too close to rank with confidence.", "The gap depends on the order: in r²SCAN+U and on the same k-points, another state, with opposed spins and no net moment, has a gap that is 0.06 eV wider."]}, "run_times": {"this_property": ["Drawing of randomly displaced supercells: 8 s on 4 vCPUs (AMD EPYC).", "r²SCAN+U single point, 31 runs (spin-polarised): from 5.7 min (222 atoms, 4 k-points) to 36 min (370 atoms, 2 k-points) on 16 vCPUs (AMD EPYC), summing to 5.2 h.", "r²SCAN+U single point, 9 runs (spin-polarised): from 7.2 min (222 atoms, 2×2×2 k-mesh) to 90 min (370 atoms, 2×2×2 k-mesh) on 32 vCPUs, summing to 3.1 h.", "PBEsol+U single point, 4 runs (spin-polarised): from 25 s (74 atoms, 8 k-points) to 1.9 min (74 atoms, 48 k-points) on 16 vCPUs (AMD EPYC), summing to 3.8 min.", "PBEsol+U search for the lowest filling of the orbitals (74 atoms, 4 k-points, spin-polarised, light settings): 7.8 min on 16 vCPUs (AMD EPYC).", "PBEsol+U relaxation, 2 runs (74 atoms, spin-polarised): 1.9 min (42 k-points, 2 steps) and 3.7 min (20 k-points, 10 steps) on 16 vCPUs (AMD EPYC).", "PBEsol+U single point with band energies, 3 runs (37 atoms, 84 k-points, spin-polarised): from 56 s (bands at 15 k-points) to 1.8 min (bands at 164 k-points) on 16 vCPUs (AMD EPYC), summing to 3.6 min.", "PBEsol+U DFPT permittivity and Born charges with their ground state (37 atoms, 84 k-points, spin-polarised): 71 min on 32 vCPUs (Intel Xeon).", "phono3py and FourPhonon, phonon Boltzmann transport with three-phonon scattering and randomly sampled four-phonon processes, after a fit of force constants to given forces (37 atoms, 126 three-phonon q-points): 12 min on 16 vCPUs (AMD EPYC).", "Together these used 230 vCPU-hours."]}}